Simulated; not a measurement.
{"formula": "Tl3TaS4", "space_group": "I-43m", "property": "relaxed structure and ground state", "method": {"name": "PBE+D3", "program": "dft", "in_general": "The crystal is relaxed with density functional theory in a plane-wave PAW code, using PBE+D3, with spin. That is PBE, a GGA functional, with the D3(BJ) correction for dispersion forces. DFT starts from a learned potential's guess (PET-MAD or PET-OMat) where that lies near the starting structure, and from the starting structure too where the guess goes far. A few collinear magnetic orders are tried wherever a moment survives, and the relaxation keeps the starting symmetry unless such an order lowers it. All this is at 0 K, for perfectly ordered crystals, without zero-point energy, spin–orbit coupling or a Hubbard U.", "caveats": ["Spin–orbit coupling, which is left out, may narrow this gap. In our tests on 202 insulators with thallium, pooled over methods from PBE and r²SCAN to hybrids and G₀W₀, it took 0.15 eV off the gap in the median, and up to 1.0."]}, "values": {"volume_Å3_per_atom": 28.13, "density_g_per_cm3": 6.81, "formation_energy_eV_per_atom": -0.677, "band_gap_eV": 2.51, "least_direct_gap_eV": 2.56, "magnetic_order": "none"}, "structure": {"cell": {"a": 7.664}, "sites": [["Tl", "6b", 0, 0.5, 0.5], ["Ta", "2a", 0, 0, 0], ["S", "8c", 0.1721, 0.1721, 0.1721]], "relaxed_in": "PBE+D3", "starting_structure": "a measured one from the Crystallography Open Database", "before_relaxation": {"space_group": "I-43m", "cell": {"a": 7.67}, "sites": [["Tl", "6b", 0, 0.5, 0.5], ["Ta", "2a", 0, 0, 0], ["S", "8c", 0.18, 0.18, 0.18]]}}, "measured": ["Measured at an unlisted temperature: a = 7.670 Å (Crevecoeur, Acta Crystallographica 17, 757, 1964; COD 2310548). The relaxed volume is 0.2% smaller. In the measured cell, the relaxed fractional coordinates put every atom within 0.11 Å of its measured place."], "notes_on_the_results": {"notes": ["Relaxed Tl₃TaS₄: space group I-43m, 8 atoms in the primitive cell, 28.13 Å³ per atom, 6.81 g/cm³", "Neighbours: Tl has 4 S at 3.13 Å [TlS₄, with angles of 73 and 130°]. Ta has 4 S at 2.28 Å [TaS₄ tetrahedron]. S has 1 Ta at 2.28 Å and 3 Tl at 3.13 Å. The shortest Tl–Tl distance is 3.83 Å and Tl–Ta 3.83 Å.", "Formation energy: −0.677 eV per atom, from hcp Tl (space group P6_3/mmc), bcc Ta (space group Im-3m) and orthorhombic S₈ (space group Fddd).", "Magnetism: no moments survive from a start with parallel spins.", "Band gap (PBE+D3): 2.51 eV, indirect, from N to H. The least direct gap is 2.56 eV, at N. Spin–orbit coupling, which is left out, may narrow this gap. In our tests on 202 insulators with thallium, pooled over methods from PBE and r²SCAN to hybrids and G₀W₀, it took 0.15 eV off the gap in the median, and up to 1.0."]}, "run_times": {"this_calculation": ["PBE+D3 single point (8 atoms, 4×4×4 k-mesh, spin-polarised): 13 s on 4 vCPUs (Intel Xeon).", "PBE+D3 relaxation, 2 runs (8 atoms): 6 s (6×6×6 k-mesh, 3 steps) and 17 s (4×4×4 k-mesh, 6 steps) on 4 vCPUs.", "PBE+D3 single point with band energies, 3 runs (8 atoms, 4×4×4 k-mesh): from 5 s (bands at 32 k-points) to 8 s (bands at 9 k-points) on 4 vCPUs, summing to 18 s.", "s-dftd3, D3 dispersion energies at several volumes (8 atoms): 1 s on 4 vCPUs (Intel Xeon).", "Together these used 3.7 vCPU-minutes."]}}